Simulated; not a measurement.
{"formula": "BaUHfS6", "space_group": "P-31c", "property": "effective masses", "method": {"name": "r²SCAN+rVV10 without spin–orbit coupling or phonons, as the bare bands' conductivity masses, averaged over each edge's carriers at 300 K", "program": "The DFT code and BoltzTraP2 26.3.1"}, "notes": ["A carrier's mass is the harmonic mean over directions.", "The distance to the next band is the least at one k-point, among the states within 0.1 eV of the edge.", "A density-of-states mass gives the effective density of states at 300 K, and can lie under the conductivity mass where a band isn't parabolic.", "Values are capped at 50 mₑ. A heavier mass is only rough, and the interpolation's noise can make it far too light.", "In reality an actinide's 5f bands are much changed by spin–orbit coupling and by correlation, which are left out, so the figures for any edge that is made of them are only a rough guide.", "The remaining notes are on the crystal's structure and ground state.", "The gap in r²SCAN+rVV10 is typically 20 to 30% too narrow, by our tests.", "With spin–orbit coupling a gap in r²SCAN+rVV10 is usually too narrow, so it needn't be nearer the real one than the gap without."], "caution": "Some of these results are doubtful; see the notes after them.", "values": {"electron_mass_mₑ": "over 50", "electron_masses_by_direction_mₑ": {"in the ab plane": "over 50", "along c": "over 50"}, "electron_density_of_states_mass_mₑ": 22, "effective_density_of_conduction_states_at_300_K_per_cm3": 2.6e+21, "conduction_bottom_at": "Γ", "distance_to_the_next_conduction_band_eV": 0.0, "hole_mass_mₑ": 1.6, "hole_masses_by_direction_mₑ": {"in the ab plane": 1.3, "along c": 2.5}, "hole_density_of_states_mass_mₑ": 2.0, "effective_density_of_valence_states_at_300_K_per_cm3": 7.2e+19, "valence_top_at": "Γ", "distance_to_the_next_valence_band_eV": 0.0}, "structure": {"cell": {"a": 6.631, "c": 13.194}, "sites": [["Ba", "2b", 0, 0, 0], ["U", "2c", "1/3", "2/3", 0.25], ["Hf", "2d", "2/3", "1/3", 0.25], ["S", "12i", 0.002, 0.3878, 0.6373]], "relaxed_in": "r²SCAN+rVV10", "starting_structure": "a calculated one from the Alexandria database"}, "ground_state": {"method": "r²SCAN+rVV10", "program": "dft", "energy_above_hull_meV_per_atom": 96, "magnetic_order": "none"}, "notes_on_the_results": {"notes": ["Electrons, whose edge lies at Γ: 180 mₑ in the ab plane and 140 along c, with a harmonic mean of 160. Their density-of-states mass, with all bands and valleys, is 22.3 mₑ. At the edge's own wavevector, the next band lies 0.04 eV higher. Among the states within 0.1 eV of the edge, that vertical distance falls to zero.", "HSE06 puts the conduction bottom at M, so the electrons' masses may differ from these.", "A check of the slopes at some points suggests that the interpolation makes the electrons about 9% too heavy."], "on_the_method": {"known_error": "We have no test on bands as narrow as its electrons', whose masses depend strongly on the functional, and whose real carriers often hop as small polarons."}}, "run_times": {"this_property": ["r²SCAN+rVV10 single point with band energies, 5 runs (18 atoms, 32 k-points): from 7 s (bands at 40 k-points) to 31 s (bands at 320 k-points) on 16 vCPUs, summing to 96 s.", "BoltzTraP2, band interpolation and Boltzmann transport (18 atoms, 14 bands, 176 irreducible k-points): 8 s on 4 vCPUs (AMD EPYC).", "Together these used 26 vCPU-minutes."]}}